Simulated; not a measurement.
{"reaction": "[Cr(OH)₂(H₂O)₄]⁺ + e⁻ ⇌ [Cr(OH)₂(H₂O)₂] + 2 H₂O", "what": "Reduction of Cr(III) with only water's ligands, at a net charge of +1, to Cr(II), with no proton", "about": "An equilibrium in water at 25 °C and infinite dilution, of the sort that decides what wet etches, cleans and polishes dissolve and keep in solution. A complex here has one central atom, and is given in its lowest form found, with whatever number of bound waters that has. Ions and ligands are crossed to fill series, so many of these species would really precipitate, polymerise or react further, or form too slowly to be seen, and none of that is considered.", "series": ["Reduction of M(III) with only water's ligands, at a net charge of +1, to M(II), with no proton", "Reduction of Cr(III) with only water's ligands, at a net charge of q, to Cr(II), with no proton"], "method": {"solvent": "There are two models of the water, both inside a continuum. The fuller one gives each solute 12 explicit outer waters, beyond any that are bound to its centre. The other has no outer waters. The continuum has no hydrogen bonds, and hydrates small or highly charged ions too weakly, so without outer waters a reaction that neutralises charge is often too favourable by many powers of ten.", "structures": "The learned potential OrbMol-v2, with a cheap continuum and corrections from DFT, searched the number of bound waters, the donors, the protons' places, the shape and the conformation. The lowest forms were then relaxed in B3LYP-D4 by PySCF, in C-PCM water with SMD's radii, with def2-SVP on H to F, def2-TZVP on heavier atoms (less the main groups' f functions), and diffuse functions on N, chalcogens and halogens. They were ranked by their free energy in ωB97M-V, the main method, less 8 kJ/mol for each bound water, which is our estimate of its gain from outer waters. The lowest was given outer waters, as were any close second and any likely form with one or two more bound waters, which may last only among outer ones. The lowest of those was then taken, by that method and the potential's vibrations, or by DFT's own where those were in doubt. It's used in every method. The model with no outer waters uses the form from which that cluster was begun, which needn't be its own lowest. Except under its clusters, a species is described below as it is with no outer waters.", "outer_waters": "The learned potential searched about 250 arrangements of the outer waters on that form, and B3LYP-D4 relaxed the whole of the likeliest cluster in which the solute keeps its protons and ligands. Its vibrations are from one-sided differences of DFT's forces, less the potential's estimate of their anharmonic error. A solute X has the chemical potential of X(H₂O)₁₂, less that of (H₂O)₁₂ at a twelfth of the liquid's concentration. One minimum so stands for the liquid's many arrangements. Bound waters may come off as it relaxes, which leaves more than 12 outer ones, and those further ones are subtracted at water's own chemical potential. The solute's conformation isn't searched again among the waters, so it may keep an inner hydrogen bond that they would really open. A free ligand, or an ion with only water's ligands, usually has the mean of two or three independent searches. Any CCSD(T) value with outer waters is ωB97M-V's, plus what CCSD(T) changes in the reaction without them, in which each proton is for this counted as H₃O⁺ less H₂O. There is none if a species has another form among the waters.", "free_energies": "All methods share the terms for nuclear motion: a rigid rotor with B3LYP-D4's unscaled harmonic vibrations, from differences of its forces, with Grimme's free-rotor entropy for modes under about 100 cm⁻¹. Small imaginary wavenumbers, which waters' nearly free turns often give, count as real. The terms include the spin's multiplicity and the symmetry number, which for a complex and its clusters is that of its donors on the nearest ideal polyhedron, halved if it's chiral and its ligand isn't. A linear complex has the whole molecule's, if that is larger. Other forms, conformers and orbital degeneracy aren't counted. Solutes are at 1 mol/L, and water is the pure liquid.", "stand_ins": "So it searched again, with a closed-shell element standing in for the centre, for the outer waters of [Cr(OH)₂(H₂O)₃]. DFT relaxed both results with the real element, and the second was taken if it was clearly lower or a new form.", "energies": "Final energies are single points by PySCF, in the def2-TZVPD basis with density fitting, in SMD's continuum of water at 25 °C, with SMD18's radii for Br and I and at least 2 Å for each metal. Elements past Kr have def2's scalar-relativistic core potentials, and there is no other relativity, no spin–orbit coupling and no counterpoise correction. The second continuum is C-PCM, with 1.2 times the van der Waals radii (1.32 Å for H, and at least 2.4 Å for metals) and no surface tensions. The values in a vacuum are on the same structures. There most ions with two or more negative charges don't bind their last electrons, which only the basis holds in. Open shells are unrestricted. Several fillings of the centre's open shell were tried where its levels lie close.", "water": "With outer waters, a water molecule's chemical potential is the step from (H₂O)₁₂ to (H₂O)₁₃, by the means of about 16 searches of each. Without them, it's that of one molecule in the continuum, at 55.34 mol/L.", "protons": "With outer waters, the proton's chemical potential is calculated, as the step from (H₂O)₁₂ to H⁺(H₂O)₁₂. Without them it isn't calculated: its hydration free energy is −1112.5 kJ/mol, which Tissandier and colleagues derived from measurements (as given by Kelly, Cramer and Truhlar, J. Phys. Chem. B 111, 408).", "electrons": "The electron is at the standard hydrogen electrode, with H₂ gas at 1 bar calculated in the same method.", "properties": "Charges, spins and Wiberg's bond orders are of ωB97M-V's orbitals in SMD, in intrinsic atomic orbitals that are built on the free atoms' Hartree–Fock orbitals. The frontier levels are that calculation's too, where the lowest empty one is often a diffuse state, and the dipole is about the centre of mass.", "tests": "Of 464 species that were searched again with twice the starts, 13 came out over 14 kJ/mol lower with outer waters, which is 2.5 powers of ten in a constant, and 13 as much higher. The largest fall was 25 kJ/mol. Of 925 searches of outer waters on ions that had several, 1 ended over 25 kJ/mol above their middle one, or the lower of two. Such a stray is left out, but wouldn't be noticed in a complex with a ligand, which nearly always has only one. In 189 reactions with no outer waters, ωB97M-V/def2-QZVPPD was 2.9 kJ/mol from the main method on average (4.2% of their free energies' mean size). In 189 reactions with no outer waters, ωB97M-V by Psi4 was 0.9 kJ/mol from the main method on average (1.3% of their free energies' mean size).", "runs": "The runs below include those on rival forms, whose warnings needn't apply to the forms that are used."}, "results": [{"model": "with 12 outer waters", "equation": "[Cr(OH)₂(H₂O)₄]⁺ + e⁻ ⇌ [Cr(OH)₂(H₂O)₂] + 2 H₂O", "known_error": "Against 76 potentials that were measured, or follow from measured constants, ωB97M-V's values with 12 outer waters were 0.20 V off on average (34% of their mean size), with a mean error of +0.12. The other methods' average misses were: PBE0-D3(BJ) 0.19, r²SCAN-D4 0.31, CCSD(T) 0.08 (on 12). Between like-charged cases that differ only in the ion or the ligand, the 104 changes were off by 35% of their measured mean size, and 96% of the 83 of 0.2 V or more had the right sign. Within one oxidation state, the 46 changes were off by 14% of their measured mean size, and 100% of the 35 of 0.2 V or more had the right sign. The check of ωB97M-V, whose marks were 0.3 V, 50% and 85%, was passed. For the 4 with this case's charges, the mean error was +0.19. For the 4 with this ion, the mean error was −0.08. For the 47 with only water's ligands, the mean error was +0.14, with a standard deviation of 0.27.", "scatter": "Independent searches of one solute's outer waters scatter by about 6 kJ/mol, which here is a standard deviation of about 0.05 in the value.", "standard potential against the hydrogen electrode, in V": {"ωB97M-V": -0.82, "PBE0-D3(BJ)": -0.7, "r²SCAN-D4": -1.19}, "agreement": "The 3 methods agree in sign, and span 0.49, or 60% of ωB97M-V's value. They share the structures and the model of the water, whose errors aren't in that spread."}, {"model": "with no outer waters", "equation": "[Cr(OH)₂(H₂O)₄]⁺ + e⁻ ⇌ [Cr(OH)₂(H₂O)₃] + H₂O", "known_error": "Against 76 potentials that were measured, or follow from measured constants, ωB97M-V's values with no outer waters were 0.47 V off on average (83% of their mean size), with a mean error of +0.43. The other methods' average misses were: PBE0-D3(BJ) 0.36, r²SCAN-D4 0.27, LC-ωPBE-D3(BJ) 0.44, CCSD(T) 0.29 (on 12). Between like-charged cases that differ only in the ion or the ligand, the 104 changes were off by 29% of their measured mean size, and 99% of the 83 of 0.2 V or more had the right sign. Within one oxidation state, the 46 changes were off by 18% of their measured mean size, and 100% of the 35 of 0.2 V or more had the right sign. The check of ωB97M-V, whose marks were 0.3 V, 50% and 85%, was missed. For the 4 with this case's charges, the mean error was +0.48. For the 4 with this ion, the mean error was +0.47. For the 47 with only water's ligands, the mean error was +0.43, with a standard deviation of 0.37.", "standard potential against the hydrogen electrode, in V": {"ωB97M-V": -0.66, "PBE0-D3(BJ)": -0.81, "r²SCAN-D4": -1.27, "LC-ωPBE-D3(BJ)": -0.71}, "agreement": "The 4 methods agree in sign, and span 0.61, or 92% of ωB97M-V's value. They share the structures and the model of the water, whose errors aren't in that spread.", "in_another_continuum": {"ωB97M-V in C-PCM": -0.65}}], "free_energy's_parts_kJ_per_mol, with H₂ as the reductant": {"ωB97M-V energy in a vacuum": 1091.4, "ωB97M-V SMD solvation": 151.7, "the protons' cited hydration": -1112.5, "B3LYP-D4 nuclear motion, with spin and symmetry": -66.6, "total with no outer waters": 64.0, "ωB97M-V change to the model with outer waters": 15.2, "total with 12 outer waters": 79.3}, "species": [{"species": "[Cr(OH)₂(H₂O)₄]⁺", "spin": "quartet", "spins_tried": ["quartet"], "ωB97M-V_⟨S²⟩": 3.769, "coordination_number": 6, "shape": "octahedral", "opposite_each_other": ["H₂O and H₂O", "H₂O and OH", "H₂O and OH"], "bonds_to_the_centre": [{"donor": "OH", "B3LYP-D4_lengths_Å": [1.877, 1.877], "ωB97M-V_bond_orders": [0.64, 0.64]}, {"donor": "H₂O", "B3LYP-D4_lengths_Å": [2.059, 2.06, 2.106, 2.11], "ωB97M-V_bond_orders": [0.3, 0.3, 0.24, 0.23]}], "ωB97M-V_charges_e": {"Cr": 1.53, "OH, on average": -0.58, "H₂O, on average": 0.16}, "ωB97M-V_spin_on_the_centre": 2.89, "most_positive_proton": {"on": "O", "ωB97M-V_charge_e": 0.44, "B3LYP-D4_bond_length_Å": 0.973}, "ωB97M-V_levels_eV": {"highest filled": -9.792, "lowest empty": 0.478}, "ωB97M-V_dipole_D": 4.57, "ωB97M-V_SMD_solvation_energy_kJ_per_mol": -345.9, "B3LYP-D4_zero_point_energy_kJ_per_mol": 328.7, "symmetry_number": 2, "searched": {"relaxations by the learned potential": 264, "constitutions ranked by DFT": 8, "forms that DFT began to relax": 6}, "B3LYP-D4_harmonic_wavenumbers_cm⁻¹": "40i 53 91 106 116 133 144 156 159 176 182 189 201 226 246 334 336 371 394 460 469 499 500 558 586 624 647 657 676 722 824 1574 1578 1581 1587 3729 3730 3739 3740 3794 3795 3802 3804 3812 3813", "B3LYP-D4_atoms_Å": "Cr 0.000 0.000 0.000; O -1.684 0.533 -0.636; O 1.894 -0.770 0.504; O -0.264 0.371 1.821; O -0.657 -1.948 0.132; O 0.582 -0.384 -1.992; O 0.864 1.849 -0.275; H -1.627 -2.026 0.139; H 0.575 2.327 -1.071; H -0.100 -0.182 -2.654; H -1.194 0.494 2.062; H -2.161 1.120 -0.030; H 2.650 -0.446 -0.015; H 0.714 2.456 0.470; H -0.343 -2.444 0.908; H 0.880 -1.288 -2.188; H 2.142 -0.653 1.436", "its_clusters_with_outer_waters": [{"hydrogen_bonds_given_to_the_outer_waters": 9, "hydrogen_bonds_taken_from_them": 5, "ωB97M-V_charge_on_them_e": 0.26, "B3LYP-D4_bonds_to_the_centre_Å": {"OH": [1.925, 1.941], "H₂O": [2.03, 2.035, 2.048, 2.088]}, "ωB97M-V_chemical_potential_less_that_with_no_outer_waters_kJ_per_mol": -39.9}, {"hydrogen_bonds_given_to_the_outer_waters": 10, "hydrogen_bonds_taken_from_them": 5, "ωB97M-V_charge_on_them_e": 0.25, "B3LYP-D4_bonds_to_the_centre_Å": {"OH": [1.93, 1.936], "H₂O": [2.012, 2.04, 2.041, 2.083]}, "ωB97M-V_chemical_potential_less_that_with_no_outer_waters_kJ_per_mol": -43.9}, {"hydrogen_bonds_given_to_the_outer_waters": 9, "hydrogen_bonds_taken_from_them": 5, "ωB97M-V_charge_on_them_e": 0.23, "B3LYP-D4_bonds_to_the_centre_Å": {"OH": [1.93, 1.947], "H₂O": [2.018, 2.031, 2.053, 2.075]}, "ωB97M-V_chemical_potential_less_that_with_no_outer_waters_kJ_per_mol": -44.0}], "the_first_cluster's_B3LYP-D4_atoms_Å": "Cr 0.000 0.000 0.000; O -1.847 0.387 -0.378; O 2.001 -0.558 0.209; O -0.101 0.405 1.895; O -0.513 -1.937 0.360; O 0.320 -0.354 -1.992; O 0.600 1.916 -0.303; H -1.361 -2.206 -0.078; H 0.331 2.324 -1.179; H -0.421 -0.088 -2.578; H -0.757 -0.138 2.357; H -2.252 1.095 0.165; H 2.600 -0.171 -0.492; H 0.291 2.522 0.411; H 0.185 -2.614 0.180; H 0.662 -1.249 -2.298; H 2.359 -0.283 1.094; O 3.851 -1.812 -3.395; H 3.833 -1.006 -2.824; H 3.983 -1.479 -4.296; O -1.918 0.904 -2.944; H -2.072 0.744 -1.962; H -2.727 0.650 -3.411; O 1.309 -2.666 -2.784; H 2.211 -2.406 -3.094; H 1.473 -3.099 -1.920; O -2.982 -1.989 -0.695; H -2.728 -1.025 -0.619; H -3.048 -2.160 -1.646; O 3.572 0.381 -1.736; H 4.387 0.806 -1.428; H 3.136 1.039 -2.345; O -0.063 2.871 -2.671; H -0.824 2.299 -2.927; H -0.358 3.810 -2.743; O 2.397 0.180 2.762; H 2.770 1.064 2.897; H 1.421 0.325 2.606; O -0.856 5.491 -2.865; H -0.892 5.939 -2.005; H -0.236 6.023 -3.390; O -3.038 2.539 1.079; H -2.191 2.876 1.450; H -3.321 3.217 0.446; O -0.472 2.990 1.963; H -0.045 3.473 2.686; H -0.343 2.011 2.144; O 2.387 2.008 -3.523; H 1.507 2.370 -3.256; H 2.915 2.780 -3.776; O 1.755 -3.301 -0.113; H 2.178 -3.953 0.466; H 2.146 -2.427 0.105"}, {"species": "[Cr(OH)₂(H₂O)₃]", "spin": "quintet", "spins_tried": ["quintet"], "ωB97M-V_⟨S²⟩": 6.008, "coordination_number": 5, "shape": "square pyramidal", "opposite_each_other": ["H₂O and H₂O", "OH and OH"], "bonds_to_the_centre": [{"donor": "OH", "B3LYP-D4_lengths_Å": [1.985, 1.988], "ωB97M-V_bond_orders": [0.41, 0.41]}, {"donor": "H₂O", "B3LYP-D4_lengths_Å": [2.113, 2.12, 2.486], "ωB97M-V_bond_orders": [0.24, 0.23, 0.09]}], "ωB97M-V_charges_e": {"Cr": 1.2, "OH, on average": -0.75, "H₂O, on average": 0.1}, "ωB97M-V_spin_on_the_centre": 3.88, "most_positive_proton": {"on": "O", "ωB97M-V_charge_e": 0.432, "B3LYP-D4_bond_length_Å": 0.971}, "ωB97M-V_levels_eV": {"highest filled": -7.693, "lowest empty": 0.437}, "ωB97M-V_dipole_D": 4.07, "ωB97M-V_SMD_solvation_energy_kJ_per_mol": -163.4, "B3LYP-D4_zero_point_energy_kJ_per_mol": 251.2, "symmetry_number": 2, "searched": {"relaxations by the learned potential": 396, "constitutions ranked by DFT": 10, "forms that DFT began to relax": 13}, "other_forms": [{"form": "[Cr(OH)₂(H₂O)₂]", "spin": "quintet", "shape": "square planar", "donors": {"OH": 2, "H₂O": 2}, "free_energy_above_it_with_no_outer_waters_kJ_per_mol": {"ωB97M-V": -6.1, "PBE0-D3(BJ)": -12.7, "r²SCAN-D4": -12.8, "LC-ωPBE-D3(BJ)": -11.9}}], "B3LYP-D4_harmonic_wavenumbers_cm⁻¹": "44i 62 70 78 84 129 146 148 155 165 172 173 192 262 296 323 352 364 386 445 477 554 577 594 656 1570 1572 1572 3749 3750 3763 3808 3813 3826 3827 3842", "B3LYP-D4_atoms_Å": "Cr 0.000 0.000 0.000; O -1.818 -0.796 0.120; O 0.610 -1.270 2.048; O 1.822 0.756 -0.223; O 0.631 -1.590 -1.252; O -0.640 1.720 1.047; H -2.465 -0.429 -0.498; H -0.143 -1.384 2.648; H 1.274 -0.801 2.579; H 1.967 1.618 0.189; H 1.581 -1.794 -1.255; H 0.175 -2.439 -1.135; H -0.207 2.564 0.838; H -1.594 1.899 1.046", "forms_compared_with_outer_waters": {"about": "Each is from its own search, and as DFT left it. Their free energies are by ωB97M-V and the learned potential's vibrations, and are unsure by about 10 kJ/mol. ", "forms": [{"form": "[Cr(OH)₂(H₂O)₂]", "spin": "quintet", "shape": "square planar", "donors": {"OH": 2, "H₂O": 2}, "free_energy_kJ_per_mol": 0}, {"form": "[Cr(OH)₂(H₂O)₃]", "spin": "quintet", "shape": "square pyramidal", "donors": {"OH": 2, "H₂O": 3}, "free_energy_kJ_per_mol": 5}]}, "its_clusters_with_outer_waters": [{"its_form_in_this_cluster": {"form": "[Cr(OH)₂(H₂O)₂]", "spin": "quintet", "shape": "square planar", "donors": {"OH": 2, "H₂O": 2}}, "hydrogen_bonds_given_to_the_outer_waters": 5, "hydrogen_bonds_taken_from_them": 5, "ωB97M-V_charge_on_them_e": -0.15, "B3LYP-D4_bonds_to_the_centre_Å": {"OH": [2.021, 2.031], "H₂O": [2.11, 2.134]}, "ωB97M-V_chemical_potential_less_that_with_no_outer_waters_kJ_per_mol": -43.5}, {"hydrogen_bonds_given_to_the_outer_waters": 8, "hydrogen_bonds_taken_from_them": 6, "ωB97M-V_charge_on_them_e": -0.14, "B3LYP-D4_bonds_to_the_centre_Å": {"OH": [2.021, 2.027], "H₂O": [2.095, 2.111, 2.469]}, "ωB97M-V_chemical_potential_less_that_with_no_outer_waters_kJ_per_mol": -43.4}], "the_first_cluster's_B3LYP-D4_atoms_Å": "Cr 0.000 0.000 0.000; O -1.387 -1.221 0.820; O 1.214 -0.325 1.725; O 1.428 1.207 -0.793; O 1.113 -2.111 -1.268; O -1.245 2.195 0.885; H -1.952 -1.676 0.180; H 0.872 -1.105 2.227; H 2.160 -0.545 1.517; H 1.743 1.898 -0.184; H 1.926 -1.631 -1.527; H 1.405 -2.681 -0.523; H -1.032 2.987 0.340; H -2.223 2.137 0.955; O -1.175 0.242 -1.736; H -0.896 1.037 -2.245; H -2.156 0.317 -1.592; O 3.328 -0.368 -1.495; H 2.627 0.341 -1.263; H 3.932 0.021 -2.142; O -0.203 4.328 -0.566; H 0.618 4.164 -0.053; H -0.074 3.820 -1.398; O -3.822 0.362 -1.267; H -4.319 0.880 -1.918; H -3.951 0.830 -0.406; O 0.484 2.057 2.933; H 0.890 1.209 2.644; H -0.236 2.177 2.259; O 0.158 2.480 -2.629; H 0.771 2.000 -1.966; H 0.657 2.570 -3.455; O -3.916 1.572 1.181; H -3.668 0.880 1.862; H -4.644 2.088 1.556; O 3.678 -1.175 1.037; H 3.739 -0.869 0.094; H 4.488 -0.881 1.479; O -2.971 -0.340 2.765; H -2.382 0.060 3.445; H -2.358 -0.679 2.046; O 2.101 -3.535 0.979; H 1.374 -3.319 1.603; H 2.752 -2.814 1.104; O -1.331 0.884 4.685; H -0.860 0.247 5.243; H -0.627 1.321 4.147; O 1.965 3.485 1.022; H 1.560 3.087 1.827; H 2.727 3.996 1.332; O -0.031 -2.608 2.512; H -0.684 -2.180 1.860; H -0.515 -2.784 3.331"}], "run_times": ["a search by a learned potential (OrbMol-v2, with a cheap continuum), with single points by B3LYP-D4 in C-PCM water in PySCF, 4 runs (3 to 17 atoms): 18 to 137 s each on 8 vCPUs (AMD EPYC).", "relaxation of the likeliest forms by B3LYP-D4 in C-PCM water, in PySCF, 4 runs (14 to 17 atoms): 249 to 815 s each on 8 vCPUs (AMD EPYC, Intel Xeon).", "a search by a learned potential (OrbMol-v2, with a cheap continuum), with single points and forces by B3LYP-D4 in C-PCM water in PySCF, 2 runs (17 atoms): 150 to 263 s each on 8 vCPUs (AMD EPYC, Intel Xeon).", "relaxation of the likeliest forms by B3LYP-D4 in C-PCM water, in PySCF (3 atoms): 17 s on 4 vCPUs (AMD EPYC).", "vibrations by B3LYP-D4 in C-PCM water, in PySCF, 3 runs (2 to 11 atoms): 5 to 272 s each on 4 vCPUs (AMD EPYC).", "def2-TZVPD single points in PySCF, in four functionals in SMD water, and in ωB97M-V also in C-PCM and a vacuum, 9 runs (2 to 17 atoms): 5 to 499 s each on 4 vCPUs (AMD EPYC).", "vibrations by B3LYP-D4 in C-PCM water, in PySCF, 2 runs (14 to 17 atoms): 177 to 285 s each on 16 vCPUs (AMD EPYC, Intel Xeon).", "a search of outer waters by a learned potential (OrbMol-v2, with a cheap continuum), 9 runs (47 to 53 atoms): 713 to 1,462 s each on 32 vCPUs (AMD EPYC).", "relaxation with outer waters by B3LYP-D4 in C-PCM water, in PySCF, 15 runs (47 to 53 atoms): 615 to 1,181 s each on 16 vCPUs (AMD EPYC, Intel Xeon).", "vibrations with outer waters by B3LYP-D4 in C-PCM water, in PySCF, 15 runs (53 atoms): 1,247 to 3,498 s each on 32 vCPUs (AMD EPYC, Intel Xeon).", "def2-TZVPD single points in PySCF, in three functionals in SMD water, 9 runs (47 to 53 atoms): 804 to 1,510 s each on 16 vCPUs (AMD EPYC).", "a search for forms with more bound waters by a learned potential (OrbMol-v2, with a cheap continuum), with single points by B3LYP-D4 in C-PCM water in PySCF (17 atoms): 55 s on 8 vCPUs (AMD EPYC).", "a search of outer waters by a learned potential (OrbMol-v2, with a cheap continuum), with a closed-shell stand-in for the centre, 6 runs (47 to 53 atoms): 514 to 1,464 s each on 32 vCPUs (AMD EPYC, Intel Xeon).", "relaxation by B3LYP-D4 in C-PCM water, in PySCF (2 atoms): 17 s on 4 vCPUs (AMD EPYC)."]}